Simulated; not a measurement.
{"formula": "Hf6CoZn2", "space_group": "P-62m", "property": "plasma frequency and Fermi velocity", "method": {"name": "r²SCAN", "program": "The DFT code and BoltzTraP2 26.3.1", "known_error": "In our tests on 28 metals, its plasma frequencies missed the measured ones by 13% in the median and were mostly too high, most of all in the magnets Fe and FeSn, at 1.7 and 2.6 times the measured."}, "notes": ["BoltzTraP2 interpolated the bands from 285 irreducible k-points. The sums over the Fermi surface are at 300 K, without spin–orbit coupling. The plasma frequency is Drude's, unscreened. All electrons are taken to have one mean free path λ, which isn't calculated. Correlations that make electrons heavier are left out.", "These are the figures of the magnetic order that is given, and can change much with that order.", "The remaining notes are on the crystal's structure and ground state.", "r²SCAN puts the magnetic metals Cr, Fe and Co too low in energy beside many of their compounds, so one that has been made can seem unstable, most of all where that element is among its competing phases."], "caution": "The crystal's structure or ground state is in some doubt; see the notes after the results.", "values": {"plasma_frequency_eV": 3.08, "rms_fermi_velocity_1e5_m_per_s": 2.51, "resistivity_times_mean_free_path_1e-16_ohm_m2": 15.0, "lowest_plasma_frequency_eV": 2.22, "highest_plasma_frequency_eV": 4.32, "resistivity_times_mean_free_path_along_best_axis_1e-16_ohm_m2": 9.14, "resistivity_times_mean_free_path_along_worst_axis_1e-16_ohm_m2": 22.0, "spin_polarisation_of_current_percent": 12}, "structure": {"cell": {"a": 7.782, "c": 3.261}, "sites": [["Hf", "3f", 0.3994, 0, 0], ["Hf", "3g", 0.751, 0, 0.5], ["Co", "1a", 0, 0, 0], ["Zn", "2d", "1/3", "2/3", 0.5]], "relaxed_in": "r²SCAN", "starting_structure": "a calculated one from the Alexandria database"}, "ground_state": {"method": "r²SCAN", "program": "dft", "energy_above_hull_meV_per_atom": 55, "magnetic_order": "ferromagnetic", "kind_of_order_is_decided_in_this_method": false}, "notes_on_the_results": {"notes": ["The plasma frequency is 2.22 eV in the ab plane and 4.32 along c, with a root mean square of 3.08.", "The resistivity times λ is 22.0 × 10⁻¹⁶ Ω m² in the ab plane and 9.14 along c, with a harmonic mean of 15.0.", "The mean plasma frequency is 2.30 eV for the majority spin and 2.05 eV for the minority spin, which add in squares. In these sums the two spins have 0.69 and 0.40 states per eV and atom, with root-mean-square velocities of 2.36 and 2.75 × 10⁵ m/s. With one relaxation time, the current's spin polarisation is 12%, in favour of the majority spin.", "The remaining notes are on the crystal's structure and ground state.", "The magnetic order is undecided, since a rougher run with opposed spins, which are slight within the atomic spheres, ended near or below parallel spins and wasn't followed up. DFT often gives a metal weak moments that the real one lacks, so this one's may not be real."]}, "run_times": {"this_property": ["r²SCAN single point with band energies, 5 runs (9 atoms, 735 k-points, spin-polarised): from 45 s (bands at 56 k-points) to 85 s (bands at 320 k-points) on 16 vCPUs (AMD EPYC), summing to 5.2 min.", "BoltzTraP2, band interpolation and Boltzmann transport, 3 runs (9 atoms, 18 bands): from 6 s (56 irreducible k-points) to 6 s (285 irreducible k-points) on 4 vCPUs (Intel Xeon), summing to 18 s.", "Together these used 85 vCPU-minutes."]}}